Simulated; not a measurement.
{"formula": "TlNp6O18", "space_group": "P1", "property": "orbital make-up of the electronic states", "method": {"name": "r²SCAN+U (U = 1 eV on Np), with Löwdin's projections of the states", "program": "dft", "known_error": "We haven't tested it with a U on an f shell, and without a U another choice of orbitals often changes a share by 10 to 60% of itself, and typically moves a centre by 0.1 eV, or by 0.3 for an early metal's d and 0.7 for a metal's p."}, "notes": ["The DFT code projects the states on free atoms' orbitals, made orthogonal by Löwdin's method, and our own script averages over energy, so counts and shares are approximate.", "A shell's centre is the mean energy of the middle 80% of its filled states, over all its element's atoms, and its marks are the means around their 10% and 90% points. Its count includes its share of the bonds, so a formally empty shell has one too.", "What a shell has below the lowest energy that is counted, as in the 2s bands of N, O and F, is left out, so its count can be short.", "Energies are from the valence-band top, and states are counted down to −12 eV, or −17 for Tl 6s. A shell may have gaps between its marks, so its centre is a mean and needn't be a level. Weight in a distant band can pull a mark far out, and the centre too.", "The U lowers the filled states of the shell that it acts on and raises the empty ones, so these figures depend on its size.", "In reality the 5f states of Np are much changed by spin–orbit coupling and by correlation, which are left out, so their figures are only a rough guide.", "The shares of the highest filled and the lowest empty state are means over any states that are degenerate with them. Those within 0.3 eV can differ, since a flatter band nearby can outweigh that state.", "The rest of the states lies in shells that aren't named, such as most elements' outer s, or in no orbital, as between the atoms. Most metals' empty p shells aren't projected on, so their neighbours' counts and shares take in part of that weight.", "The d shell of Np is wide enough to take in part of the neighbours' states, so its weight in the filled states can be too high.", "These states are calculated without spin–orbit coupling, which would split Tl 6p.", "The remaining notes are on the crystal's structure and ground state.", "The ground state's moments on neptunium are the spins alone, without the orbital moments that spin–orbit coupling brings. The real moments on neptunium, and their order, may be quite different, or they may vanish.", "With spin–orbit coupling a gap in r²SCAN+U is usually too narrow, so it needn't be nearer the real one than the gap without.", "r²SCAN+U can choose the wrong magnetic order, or give one to a crystal that really has none."], "caution": "The crystal's structure or ground state is in some doubt; see the notes after the results.", "values": {"filled_shells": {"Tl 6s": {"electrons_per_atom": 1.9, "centre_eV": -3.16, "lower_mark_eV": -5.0, "upper_mark_eV": -1.6}, "Tl 6p": {"electrons_per_atom": 0.3, "centre_eV": -2.74, "lower_mark_eV": -4.4, "upper_mark_eV": -1.3}, "Np 6d": {"electrons_per_atom": 1.5, "centre_eV": -3.75, "lower_mark_eV": -4.9, "upper_mark_eV": -2.2}, "Np 5f": {"electrons_per_atom": 3.6, "centre_eV": -1.85, "lower_mark_eV": -3.5, "upper_mark_eV": -0.5}, "O 2p": {"electrons_per_atom": 4.4, "centre_eV": -2.8, "lower_mark_eV": -4.4, "upper_mark_eV": -1.2}}, "shares_within_0.3_eV_of_the_valence_band_top_percent": {"Np 5f": 89, "O 2p": 9, "Np 6d": 1, "the rest": 1}, "shares_within_0.3_eV_of_the_conduction_band_bottom_percent": {"Np 5f": 92, "O 2p": 5, "Np 6d": 1, "the rest": 2}, "shares_of_the_highest_filled_state_percent": {"Np 5f": 89, "O 2p": 10, "Np 6d": 1, "the rest": 1}, "shares_of_the_lowest_empty_state_percent": {"Np 5f": 94, "O 2p": 3, "the rest": 3}, "other_spins_edge_below_the_valence_band_top_eV": 0.63, "other_spins_edge_above_the_conduction_band_bottom_eV": 0.11, "top_and_bottom_have_opposite_spins": false}, "structure": {"cell": {"a": 8.019, "b": 8.03, "c": 8.165, "alpha": 91.87, "beta": 90.29, "gamma": 59.75}, "sites": [["Tl", "1a", 0.0092, -0.0602, 0.0298], ["Np", "1a", 0.4809, 0.0386, 0.7525], ["Np", "1a", 0.4826, 0.0381, 0.2525], ["Np", "1a", 0.4804, 0.5395, 0.2558], ["Np", "1a", 0.4805, 0.54, 0.7556], ["Np", "1a", 0.9805, 0.5403, 0.7563], ["Np", "1a", 0.9809, 0.5368, 0.2562], ["O", "1a", 0.1914, 0.6072, 0.8038], ["O", "1a", 0.1647, 0.2791, 0.7135], ["O", "1a", 0.2027, 0.6206, 0.2105], ["O", "1a", 0.2043, 0.2474, 0.2899], ["O", "1a", 0.3944, 0.8033, 0.7919], ["O", "1a", 0.3995, 0.856, 0.2204], ["O", "1a", 0.4242, 0.5836, 0.4888], ["O", "1a", 0.447, 0.1026, 0.9772], ["O", "1a", 0.5174, -0.0275, 0.5286], ["O", "1a", 0.5348, 0.4954, 0.0219], ["O", "1a", 0.5635, 0.2207, 0.2796], ["O", "1a", 0.5626, 0.2785, 0.7229], ["O", "1a", 0.7501, 0.4696, 0.2954], ["O", "1a", 0.7665, 0.8305, 0.2108], ["O", "1a", 0.7651, 0.4826, 0.7192], ["O", "1a", 0.799, 0.8055, 0.8033], ["O", "1a", 0.9792, 0.595, 0.48], ["O", "1a", 0.983, 0.481, 0.0313]], "relaxed_in": "r²SCAN+U (U = 1 eV on Np)", "starting_structure": "a guess, made by putting other elements into another crystal's structure, and relaxing or resizing it with learned potentials"}, "ground_state": {"method": "r²SCAN+U", "program": "dft", "energy_above_hull_meV_per_atom": 16, "magnetic_order": "ferrimagnetic"}, "notes_on_the_results": {"notes": ["The remaining notes are on the crystal's structure and ground state.", "The crystal's relaxation moved far from the starting structure.", "The electrons with a U may settle in several states, and this is the lowest that a search found in this cell."]}, "run_times": {"this_property": ["r²SCAN+U single point with density of states (25 atoms, 48 k-points, 448-point k-mesh for the density of states, spin-polarised): 13 min on 16 vCPUs (Intel Xeon)."]}}